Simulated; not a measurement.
{"formula": "RbPbCrF6", "space_group": "P3", "property": "refractive index and optical absorption", "method": {"name": "r²SCAN+U by independent particles, moved to HSE06's gap, without excitons, local fields, phonons or spin–orbit coupling", "program": "dft", "known_error": "We have no test on magnets, and in our tests on 54 other crystals with direct gaps over 1.2 eV, it missed the refractive index measured below the gap by 3% on average."}, "notes": ["In a magnet one shift for all transitions is crude, and those within an ion's own shell, which colour many such crystals, are missing. If p, d or f levels of Pb form a band edge, spin–orbit coupling mixes them, which can brighten a weak or forbidden transition, though not one that parity forbids.", "Spin–orbit coupling, which is left out, narrows the band gap by an estimated 0.22 eV, and may move the onsets by as much.", "The onsets share the error of HSE06's gap. In our tests on 44 magnetic insulators of 3d metals, HSE06 missed the measured gap, mostly an edge of absorption, by 0.7 eV on average, and was usually too wide.", "The remaining notes are on the crystal's structure and ground state.", "In our tests on five chlorides and bromides, the gap in r²SCAN with a U was up to 1.5 eV too narrow. We have tested no fluoride, whose gap may be several eV too narrow.", "With spin–orbit coupling a gap in r²SCAN+U is usually too narrow, so it needn't be nearer the real one than the gap without.", "r²SCAN+U can choose the wrong magnetic order, or give one to a crystal that really has none."], "caution": "The crystal's structure or ground state is in some doubt; see the notes after the results.", "structure": {"cell": {"a": 5.722, "c": 4.871}, "sites": [["Rb", "1a", 0, 0, 0], ["Pb", "1b", "1/3", "2/3", 0.4849], ["Cr", "1c", "2/3", "1/3", 0.3353], ["F", "3d", 0.3487, 0.1429, 0.5472], ["F", "3d", 0.481, 0.481, 0.1286]], "relaxed_in": "r²SCAN+U (U = 1 eV on Cr)", "starting_structure": "a calculated one from the Alexandria database"}, "values": {"refractive_index_at_long_wavelengths": 1.62, "electronic_permittivity": 2.62, "refractive_index_at_589_nm": 1.63, "refractive_index_at_589_nm_by_polarisation": {"across c": 1.65, "along c": 1.61}, "birefringence_at_long_wavelengths": 0.039, "birefringence_at_589_nm": 0.042, "abbe_number": 56, "onset_of_direct_absorption_at_1_per_μm_eV": 5.57, "onset_above_band_gap_eV": 0.11, "onset_of_direct_absorption_at_10_per_μm_eV": 7.88, "direct_absorption_at_589_nm_per_μm": 0, "efficiency_of_an_ideal_solar_cell_0.5_μm_thick_by_direct_absorption_percent": 0.0}, "ground_state": {"method": "r²SCAN+U", "program": "dft", "energy_above_hull_meV_per_atom": 18, "magnetic_order": "ferromagnetic", "kind_of_order_is_decided_in_this_method": false}, "notes_on_the_results": {"notes": ["Every transition is moved up by 1.58 eV, which makes the least direct gap 5.55 eV, as in HSE06. The band gap in HSE06 is 5.45 eV, and without phonons nothing is absorbed between the two.", "The transition across r²SCAN+U's least direct gap, at L, is weak: its Kane energy 2|p|²/m is 0.01 eV, as a mean over polarisations (0.00 across c and 0.03 along c). The first transition at that point whose mean Kane energy is 1 eV or more lies 2.50 eV higher.", "The polarisations' onsets lie close together: their spread, from where one reaches 1 per μm to where all do, is 0.08 eV.", "Up to 13 eV, the mean ε₂, smoothed by 0.1 eV, has peaks of 4.2 at 8.7 eV and 5.8 at 9.5 eV.", "The remaining notes are on the crystal's structure and ground state.", "The magnetic order is undecided, since the lowest states are too close to rank with confidence.", "The gap depends on the order: in r²SCAN+U and on the same k-points, another state, with opposed spins and no net moment, has a gap that is 0.14 eV wider."]}, "run_times": {"this_property": ["HSE06 single point with band energies (9 atoms, 4×4×4 k-mesh, bands at 1 k-point, spin-polarised): 32 s on 16 vCPUs (Intel Xeon).", "r²SCAN+U single point with independent-particle optics (9 atoms, 324 k-points, 76 bands, k·p interpolation between the k-points, spin-polarised): 3.7 min on 4 vCPUs (Intel Xeon).", "r²SCAN+U single point with independent-particle optics (9 atoms, 324 k-points, 1 k-point for the optics, 22 empty bands, spin-polarised): 98 s on 4 vCPUs (Intel Xeon).", "Together these used 30 vCPU-minutes."]}}